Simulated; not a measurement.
{"formula": "EuZnAsF", "space_group": "P4/nmm", "property": "magnetocrystalline anisotropy and orbital moments", "method": {"name": "r²SCAN with spin–orbit coupling, in the projected form, by second variation, and then self-consistently", "program": "dft", "known_error": "On insulators of Gd and Eu in our tests, the results that passed our checks missed the measured anisotropy by up to 0.4 meV for each such atom. r²SCAN has no unique form for spins that can tilt. On 60 random magnets with small cells, in the DFT code but with older PAW data and coarser k-meshes, the spin–orbit part in its multicollinear form, which we trust less, differed from the projected form's by a median of 21%, and had the other sign for 6."}, "notes": ["These values belong to the calculated collinear order, which may well not be the real one, and another order would have others.", "A half-filled f shell has next to no orbital moment, so its own anisotropy is small. In our tests on gadolinium and on compounds of it and of europium, the results that passed our checks missed the measured anisotropy by up to 0.4 meV for each such atom in insulators, in r²SCAN, and by up to 1.8 in metals, in PBEsol. Semilocal functionals put europium's filled f levels too high, so where they come near the Fermi level the miss can be larger. In our tests on its compounds they mostly came so near that no result passed them.", "The anisotropy is for 0 K, and includes the dipolar energy. We haven't tested the orbital moments against measurements.", "The remaining notes are on the crystal's structure and ground state.", "r²SCAN can make the volume of a compound of divalent Eu 5% too small.", "r²SCAN puts europium's filled 4f states too high, so the real gap may be much wider than r²SCAN's.", "r²SCAN can choose the wrong magnetic order, or give one to a crystal that really has none."], "caution": "The crystal's structure or ground state is in some doubt; see the notes after the results.", "structure": {"origin_choice": 2, "cell": {"a": 4.072, "c": 8.969}, "sites": [["Eu", "2c", 0.25, 0.25, 0.3402], ["Zn", "2a", 0.75, 0.25, 0], ["As", "2c", 0.25, 0.25, 0.8275], ["F", "2b", 0.75, 0.25, 0.5]], "relaxed_in": "r²SCAN", "starting_structure": "a calculated one from the Open Quantum Materials Database"}, "values": {"anisotropy_constant_MJ_per_m3": 0.12, "anisotropy_energy_meV_per_magnetic_atom": 0.057, "easy_axis": "c", "hard_axis": "[1 −1 0]", "direction_is_clear_of_the_known_error": false, "orbital_moments_μB": {"spins along c": {"Eu": -0.05}, "spins along [110]": {"Eu": -0.046}}}, "ground_state": {"method": "r²SCAN", "program": "dft", "energy_above_hull_meV_per_atom": 0, "magnetic_order": "antiferromagnetic"}, "notes_on_the_results": {"notes": ["In the calculated order, spins are opposed in 3/4 of the Eu–Eu pairs at 4.07 Å and in none at 5.76 Å. The real crystal's pattern can be another.", "Spin–orbit coupling is added to the collinear state by second variation, and then self-consistently. In r²SCAN the spin moments within atomic spheres are Eu ±6.72 μB. Without spin–orbit coupling, and on a rough k-mesh, the gap is about 0.3 eV. With the coupling, the narrowest in the self-consistent runs is 0.09 eV.", "The easiest direction comes out as c. Spins along [110] cost 0.057 meV per magnetic atom more, and along [1 −1 0], the hardest, 0.125. The barrier between the first two is K = 0.122 MJ/m³, to within about 0.016 from the k-points and their smearing. K is less than semilocal functionals can miss by for half-filled f shells, so which direction is easier isn't settled. The order has less symmetry than the crystal, and these directions are for one of its domains.", "In meV per magnetic atom, the energy along [110] less that along c is made of +0.0211 from spin–orbit coupling in second variation, +0.0040 from making it self-consistent and +0.0316 from the dipolar fields between the atoms (without a sample's shape). Half the change in each element's spin–orbit energy is Eu +0.0469, Zn +0.0012, As −0.0073, F +0.0029. That splits what two elements cause together equally between them, and would add up to the first part if second order were exact. Here the shares add up to +0.0438, which is far from it, so they are at best a rough guide to which element causes the anisotropy.", "Orbital moments are means over a site's atoms, projected on orthogonalised (Löwdin) atomic orbitals, in second variation, and positive where parallel to the atom's spin.", "The dipolar part is summed over the spin density of the run without spin–orbit coupling. It leaves out each atom's field on itself, taking an atom to be all the points that lie nearest to it. With touching spheres as the atoms, it would be +0.0313 meV per magnetic atom, in place of +0.0316.", "In its projected form, r²SCAN sees the spin density only along the direction that is being tested, so a tilt of the spins away from that direction has no exchange field.", "The finest k-mesh has 600 points, with a smearing of 0.05 eV. The directions are compared by their free energies at that smearing. The PAW data and the cutoff, of 627 eV, are the defaults of the DFT code.", "The remaining notes are on the crystal's structure and ground state.", "Going by its formulas, the lowest mixture of competing phases holds more trivalent Eu than the crystal does. r²SCAN binds that ion too weakly, and so puts the crystal too low against that mixture."]}, "run_times": {"this_property": ["r²SCAN single point (16 atoms, 75 k-points, spin-polarised): 10 s on 16 vCPUs (Intel Xeon).", "NumPy and SciPy, dipolar sum over the spin density: 4 s on 16 vCPUs (Intel Xeon).", "r²SCAN single point with force-theorem magnetic anisotropy, continued from the converged state (16 atoms, 75 k-points, 600-point k-mesh for the non-self-consistent bands, spin-polarised): 2.2 min on 16 vCPUs (Intel Xeon).", "r²SCAN+SOC single point, 3 runs (16 atoms, 600 k-points, non-collinear): 4.3 to 4.4 min each on 16 vCPUs (Intel Xeon), summing to 13 min.", "Together these used 4.2 vCPU-hours."]}}